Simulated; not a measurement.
{"formula": "Tl2PuTe3", "space_group": "C2/m", "property": "band gap", "method": {"name": "HSE06, without phonons or spin–orbit coupling", "program": "dft", "known_error": "In our tests HSE06 left no gap in two magnets that are measured to have one of about 1 eV or more."}, "notes": ["The calculation keeps the crystal's symmetry, so it could miss a gap that needs orbitals or charges to order, or atoms to pair.", "The remaining notes are on the crystal's structure and ground state.", "A partly filled 5f shell has several states in r²SCAN, and a calculation can end in one that is up to 0.1 eV per atom above the lowest, with another gap and another ranking of the magnetic orders. In our tests, r²SCAN's volumes for metals with moments on plutonium ran from 6% too small to 10% too large.", "The ground state's moments on plutonium are the spins alone, without the orbital moments that spin–orbit coupling brings. The real moments on plutonium, and their order, may be quite different, and in many such metals they vanish.", "DFT can miss strong correlation in the 5f bands of plutonium, so the real states at the Fermi level may be quite different.", "r²SCAN+rVV10 can give a metal moments that are too large, or that the real one lacks, and can choose the wrong order."], "structure": {"cell": {"a": 7.841, "b": 13.765, "c": 8.216, "beta": 107.93}, "sites": [["Tl", "2a", 0, 0, 0], ["Tl", "2d", 0, 0.5, 0.5], ["Tl", "4g", 0, 0.3454, 0], ["Pu", "4h", 0, 0.1709, 0.5], ["Te", "4i", 0.2104, 0, 0.712], ["Te", "8j", 0.2428, 0.1801, 0.2698]], "relaxed_in": "r²SCAN+rVV10", "starting_structure": "a calculated one from the Alexandria database"}, "values": {"band_gap_eV": 0.0}, "ground_state": {"method": "r²SCAN+rVV10", "program": "dft", "energy_above_hull_meV_per_atom": 45, "band_gap_eV": 0.0, "band_gap_with_spin_orbit_eV": 0.0, "magnetic_order": "antiferromagnetic"}, "run_times": {"this_property": ["HSE06 single point with band energies, 4 runs (24 atoms, 12 k-points, bands at 15 k-points, spin-polarised): 27 to 48 min each on 32 vCPUs, summing to 2.5 h.", "PBEsol+U single point, 3 runs (24 atoms, 4 k-points, spin-polarised): 16 to 42 s each on 4 vCPUs (AMD EPYC), summing to 88 s.", "PBEsol+U search for the lowest filling of the orbitals (24 atoms, 4 k-points, spin-polarised, light settings): 64 s on 16 vCPUs (AMD EPYC).", "Together these used 81 vCPU-hours."]}}